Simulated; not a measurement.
{"material": "amorphous SiO₂/largely crystalline HfO₂ with an oxide layer of 75% C and 25% Ag", "family": "dipole layers between amorphous silica and largely crystalline hafnia", "design": {"dopant": "C", "codopant": "Ag", "share": 25}, "added_cations_1e14_per_cm2": {"Ag": 1.81, "C": 5.44}, "method": "Learned potentials made this structure. NEP89 quenched the two films, and PET-MAD relaxed them, and then, with every mass set to 25 u, melted the middle of the stack at 5000 K, held it at 3200 K for 4.5 ps, cooled it to 1400 K in 9 ps and then to 100 K, and relaxed it. r²SCAN at 500 eV (PAW, Γ point, dipole correction) then relaxed it for up to 12 steps, towards 0.12 eV/Å. Atoms tagged 0 stayed where the potentials put them, and those tagged 2 moved as one body. The undoped stacks' and crystalline oxides' values were calculated beforehand in the DFT code, with the same PAW files. A threshold shift is the vacuum step of a blank, which is the same stack with a layer of HfO₂, less this stack's. In trials with C alone, no chain of bonds joined the silica to the hafnia in 12 of 16 cells. The shift of such a cell is that of two separate faces with the oxide between them, and not of a bonded gate stack. About half of the carbon was free CO₂.", "check_against_measurements": "This method missed its check: for six elements, differences between mean shifts were 0.32 V off, where 0.25 was allowed and predicting no change gives 0.44. That supports a large change's direction, and not its size. The other quantities are unchecked. No measured shift was compared for Ag. No measured shift was compared for C.", "limits": "There is no silicon channel, gate metal or fixed charge, and the layer was put at the interface by hand. The potentials have no explicit long-range electrostatics. PET-MAD's energies favour large dipoles more than r²SCAN's do, so it probably exaggerates differences between layers. The slab's free faces can set its gap. The melt's height is fixed by an assumed volume for each oxide, which the added thickness mostly repeats.", "note": "This is one small glass. Its step scatters from glass to glass by 0.6 to 1.2 V, depending on the layer, so only the mean of many is a prediction. A state's shares are as the DFT code divides it among the atoms, and another division would give other shares.", "zero_of_the_shifts": "The blank only adds HfO₂ to HfO₂, which should shift nothing, yet its vacuum step lies 0.26 ± 0.05 V from that of the stack with no layer, for an unknown cause. So the zero of these shifts is unsure by about that much, and those from the blank were mostly more negative than the measured ones.", "threshold_shift_of_all_cells_V": {"mean": -0.97, "standard_error": 0.121, "cells": 117, "mean_from_the_stack_with_no_layer": -0.696}, "r2SCAN": {"vacuum_step_hafnia_less_silica_eV": -2.324, "slab_gap_eV": 3.459, "highest_filled_state_shares": {"O": 0.76, "Si": 0.01, "Hf": 0.01, "C": 0.02, "Ag": 0.19}, "lowest_empty_state_shares": {"O": 0.38, "Si": 0.0, "Hf": 0.52, "C": 0.07, "Ag": 0.02}, "threshold_shift_V": 1.348, "largest_force_left_eV_per_angstrom": 0.411, "dopants": {"Ag": {"effective_coordination_number": 2.93, "oxygen_bond_angstrom": 2.241, "share_of_its_oxygens_on_Si": 0.4, "share_of_its_oxygens_on_Hf": 0.4}, "C": {"effective_coordination_number": 2.44, "oxygen_bond_angstrom": 1.222, "share_of_its_oxygens_on_Si": 0.13, "share_of_its_oxygens_on_Hf": 0.33}}, "Si_O_Si_bridges": 46, "oxygens_on_one_Si": 4, "O_O_bonds": 0}, "structure_from_the_learned_potentials": {"cell_angstrom": [10.5, 10.5, 30.0], "elements": "O O O O O O Si O Si Si Si O O O O O Si Si Si O O O O O O Si Si Si O O O Si O O O O Si O O O O Si O O O O Si Si O O Si Si O O Si O O O O O Si Si Si Si O O O Si O O O Si O O Hf O O Hf O Hf O O O Hf O Hf O O O O Hf O Hf Hf Hf Hf O O O O O O Hf O O O Hf O Hf O O O O Hf O O Hf Hf O O O Hf O O Hf O Hf O O O Hf Hf O O O Hf Hf O O O O Hf O O C O O O O C O O C O Ag O O C O C O C O Ag O", "tags": "101110011011010001010010011000100001011110010000100011110011111001010101211122122221221112212111211211222111121122221212211221122111221221112221111111111111111111111", "positions_angstrom": [[10.458, 0.089, 12.551], [5.072, 6.774, 6.549], [5.822, 5.897, 9.853], [8.24, 4.321, 11.932], [1.264, 8.296, 11.776], [7.881, 7.636, 6.212], [1.552, 8.604, 6.554], [6.208, 8.423, 10.817], [4.234, 5.635, 9.843], [4.148, 9.952, 6.387], [8.91, 0.3, 13.069], [3.504, 6.965, 10.455], [2.979, 3.093, 6.456], [3.733, 2.088, 12.248], [3.766, 5.393, 8.279], [9.77, 1.144, 8.644], [4.413, 2.364, 6.688], [6.756, 9.876, 11.208], [8.202, 1.289, 9.047], [3.961, 4.327, 10.771], [1.189, 4.68, 8.038], [5.832, 3.13, 6.38], [2.6, 10.343, 12.324], [2.469, 7.542, 7.419], [9.342, 5.638, 5.491], [2.062, 7.015, 11.223], [3.968, 0.571, 11.828], [9.357, 4.074, 5.937], [6.7, 7.83, 8.403], [0.802, 9.751, 7.418], [1.11, 6.473, 10.018], [0.252, 5.694, 8.899], [4.373, 0.968, 5.839], [9.897, 6.681, 7.899], [2.63, 5.498, 5.956], [8.169, 6.727, 10.557], [3.447, 0.871, 8.841], [8.3, 1.772, 12.624], [0.775, 10.091, 10.124], [7.884, 2.51, 10.099], [10.088, 5.971, 12.297], [7.42, 2.819, 6.66], [1.883, 1.278, 8.658], [3.638, 4.225, 13.407], [0.444, 3.66, 5.849], [4.423, 2.023, 8.276], [1.805, 4.212, 6.581], [0.62, 0.262, 8.657], [7.993, 9.712, 12.249], [3.784, 10.035, 7.979], [9.432, 7.019, 6.358], [6.34, 7.835, 6.826], [5.524, 0.092, 12.04], [9.755, 4.832, 9.847], [6.746, 7.211, 9.91], [0.849, 4.726, 13.711], [8.34, 2.939, 5.251], [7.462, 1.465, 7.593], [2.412, 6.331, 12.648], [3.875, 0.41, 10.257], [4.419, 3.543, 12.135], [9.005, 5.463, 11.129], [2.482, 5.262, 13.844], [3.541, 6.37, 7.004], [8.438, 3.956, 7.335], [7.431, 0.061, 9.853], [2.795, 9.296, 5.682], [7.566, 2.88, 11.668], [5.598, 9.187, 6.262], [5.943, 6.088, 12.73], [0.24, 7.899, 5.815], [1.15, 9.893, 11.701], [7.761, 3.082, 22.73], [6.199, 3.314, 19.773], [2.186, 6.532, 20.703], [5.837, 5.072, 14.738], [7.76, 10.083, 22.731], [3.922, 1.328, 23.228], [9.01, 6.706, 19.111], [1.257, 6.577, 24.323], [7.804, 1.33, 24.688], [10.289, 6.579, 22.929], [10.288, 3.079, 22.931], [8.019, 3.132, 20.45], [2.552, 4.828, 24.699], [1.257, 3.077, 24.323], [3.636, 8.245, 21.04], [0.977, 4.921, 20.686], [7.966, 5.584, 16.913], [7.804, 4.83, 24.686], [6.511, 3.077, 24.317], [0.893, 6.684, 18.227], [9.174, 4.828, 23.215], [9.628, 5.14, 17.866], [4.761, 4.545, 19.326], [7.929, 10.037, 20.505], [0.111, 1.328, 24.743], [2.669, 5.732, 15.38], [2.638, 10.208, 15.732], [5.365, 1.327, 24.749], [4.684, 5.004, 17.368], [0.533, 1.834, 15.63], [1.257, 10.077, 24.323], [0.11, 4.829, 24.745], [2.511, 6.581, 22.742], [6.559, 8.506, 20.393], [10.433, 8.309, 19.147], [8.572, 4.911, 21.158], [2.034, 3.287, 20.628], [10.287, 10.077, 22.932], [9.259, 3.325, 15.619], [1.375, 9.647, 18.777], [5.035, 10.078, 22.936], [6.511, 6.576, 24.317], [2.552, 1.331, 24.7], [5.364, 8.326, 24.748], [4.948, 7.915, 19.336], [9.174, 1.328, 23.216], [4.304, 10.119, 19.408], [2.509, 3.082, 22.74], [7.762, 6.582, 22.73], [7.749, 6.723, 20.629], [1.073, 8.216, 20.81], [2.552, 8.33, 24.697], [3.924, 8.327, 23.226], [9.021, 8.387, 21.079], [6.164, 6.131, 16.484], [5.364, 4.827, 24.748], [7.803, 8.329, 24.685], [2.887, 3.757, 18.864], [2.251, 10.061, 20.47], [2.395, 5.383, 17.355], [0.11, 8.326, 24.745], [5.035, 3.078, 22.936], [4.05, 1.13, 20.954], [6.511, 10.076, 24.318], [9.175, 8.328, 23.215], [5.967, 6.139, 19.825], [8.771, 1.322, 21.032], [5.553, 7.78, 17.504], [5.036, 6.577, 22.934], [3.922, 4.827, 23.227], [2.509, 10.084, 22.741], [3.639, 4.759, 21.118], [6.192, 1.392, 15.634], [1.453, 1.381, 20.602], [3.393, 6.488, 19.058], [6.803, 2.04, 16.379], [6.121, 0.651, 20.234], [3.049, 0.624, 16.304], [8.925, 9.701, 18.799], [6.414, 7.177, 14.679], [10.161, 2.594, 15.627], [9.899, 6.245, 14.498], [8.888, 10.162, 16.705], [6.006, 3.144, 12.048], [5.578, 0.725, 14.914], [6.06, 6.085, 13.935], [0.8, 4.364, 17.086], [10.405, 5.659, 13.554], [8.779, 10.452, 14.62], [4.881, 0.478, 20.202], [3.478, 1.534, 16.889], [8.489, 8.128, 14.328], [9.099, 3.568, 18.887]]}, "structure_after_r2SCAN": {"cell_angstrom": [10.5, 10.5, 30.0], "elements": "O O O O O O Si O Si Si Si O O O O O Si Si Si O O O O O O Si Si Si O O O Si O O O O Si O O O O Si O O O O Si Si O O Si Si O O Si O O O O O Si Si Si Si O O O Si O O O Si O O Hf O O Hf O Hf O O O Hf O Hf O O O O Hf O Hf Hf Hf Hf O O O O O O Hf O O O Hf O Hf O O O O Hf O O Hf Hf O O O Hf O O Hf O Hf O O O Hf Hf O O O Hf Hf O O O O Hf O O C O O O O C O O C O Ag O O C O C O C O Ag O", "tags": "101110011011010001010010011000100001011110010000100011110011111001010101211122122221221112212111211211222111121122221212211221122111221221112221111111111111111111111", "positions_angstrom": [[10.462, 0.074, 12.509], [5.072, 6.774, 6.549], [5.852, 5.876, 9.79], [8.251, 4.33, 11.934], [1.329, 8.305, 11.77], [7.881, 7.636, 6.212], [1.552, 8.604, 6.554], [6.211, 8.407, 10.813], [4.26, 5.65, 9.813], [4.148, 9.952, 6.387], [8.918, 0.317, 12.985], [3.545, 7.016, 10.365], [2.979, 3.093, 6.456], [3.746, 2.104, 12.123], [3.766, 5.393, 8.279], [9.77, 1.144, 8.644], [4.413, 2.364, 6.688], [6.747, 9.862, 11.204], [8.202, 1.289, 9.047], [3.942, 4.34, 10.71], [1.189, 4.68, 8.038], [5.832, 3.13, 6.38], [2.605, 10.38, 12.323], [2.469, 7.542, 7.419], [9.342, 5.638, 5.491], [2.109, 7.053, 11.135], [3.98, 0.572, 11.796], [9.357, 4.074, 5.937], [6.7, 7.83, 8.403], [0.802, 9.751, 7.418], [1.115, 6.521, 9.975], [0.252, 5.694, 8.899], [4.373, 0.968, 5.839], [9.897, 6.681, 7.899], [2.63, 5.498, 5.956], [8.173, 6.732, 10.57], [3.447, 0.871, 8.841], [8.323, 1.769, 12.512], [0.789, 10.072, 10.11], [7.912, 2.556, 10.033], [10.066, 6.017, 12.335], [7.42, 2.819, 6.66], [1.883, 1.278, 8.658], [3.662, 4.166, 13.352], [0.444, 3.66, 5.849], [4.423, 2.023, 8.276], [1.805, 4.212, 6.581], [0.62, 0.262, 8.657], [7.993, 9.684, 12.241], [3.784, 10.035, 7.979], [9.432, 7.019, 6.358], [6.34, 7.835, 6.826], [5.521, 0.069, 12.047], [9.789, 4.838, 9.882], [6.751, 7.2, 9.898], [0.912, 4.762, 13.658], [8.34, 2.939, 5.251], [7.462, 1.465, 7.593], [2.465, 6.293, 12.509], [3.887, 0.344, 10.235], [4.452, 3.553, 12.046], [9.019, 5.477, 11.14], [2.56, 5.265, 13.713], [3.541, 6.37, 7.004], [8.438, 3.956, 7.335], [7.434, 0.081, 9.877], [2.795, 9.296, 5.682], [7.582, 2.897, 11.596], [5.598, 9.187, 6.262], [5.661, 5.909, 12.437], [0.24, 7.899, 5.815], [1.177, 9.896, 11.681], [8.19, 2.748, 22.3], [6.582, 2.988, 19.424], [2.572, 6.217, 20.246], [6.152, 4.766, 14.309], [8.189, 9.749, 22.3], [4.351, 0.995, 22.797], [9.402, 6.38, 18.614], [1.686, 6.244, 23.892], [8.233, 0.997, 24.257], [10.718, 6.246, 22.498], [10.717, 2.745, 22.5], [8.403, 2.786, 20.053], [2.98, 4.494, 24.268], [1.686, 2.744, 23.892], [4.062, 7.93, 20.613], [1.4, 4.562, 20.386], [8.17, 5.175, 16.54], [8.233, 4.496, 24.255], [6.94, 2.743, 23.886], [1.468, 6.356, 18.216], [9.603, 4.495, 22.784], [9.877, 4.752, 17.406], [5.172, 4.224, 18.913], [8.326, 9.709, 20.112], [0.54, 0.994, 24.313], [2.876, 5.808, 15.199], [2.21, 9.486, 15.444], [5.794, 0.993, 24.318], [5.015, 4.668, 16.94], [0.988, 1.828, 14.833], [1.686, 9.743, 23.893], [0.539, 4.495, 24.314], [2.94, 6.248, 22.311], [6.996, 8.158, 19.996], [10.842, 7.982, 18.843], [9.006, 4.57, 20.715], [2.458, 2.955, 20.226], [10.716, 9.744, 22.501], [9.579, 3.042, 15.383], [1.769, 9.301, 18.408], [5.464, 9.744, 22.505], [6.94, 6.243, 23.886], [2.981, 0.997, 24.269], [5.793, 7.993, 24.318], [5.389, 7.592, 18.935], [9.603, 0.994, 22.785], [4.726, 9.799, 18.974], [2.938, 2.749, 22.309], [8.191, 6.248, 22.299], [8.18, 6.368, 20.183], [1.499, 7.941, 20.503], [2.981, 7.996, 24.266], [4.352, 7.994, 22.795], [9.451, 8.031, 20.648], [6.438, 5.822, 16.059], [5.793, 4.494, 24.317], [8.232, 7.996, 24.254], [3.278, 3.437, 18.46], [2.68, 9.73, 20.073], [2.772, 5.12, 17.07], [0.539, 7.993, 24.314], [5.464, 2.744, 22.505], [4.496, 0.819, 20.52], [6.94, 9.743, 23.887], [9.604, 7.994, 22.784], [6.421, 5.804, 19.371], [9.187, 0.992, 20.619], [5.93, 7.492, 17.09], [5.465, 6.243, 22.503], [4.351, 4.494, 22.796], [2.938, 9.75, 22.31], [4.075, 4.418, 20.692], [6.176, 1.584, 15.603], [1.882, 1.044, 20.227], [3.904, 6.141, 18.696], [6.803, 1.928, 16.525], [6.552, 0.312, 19.79], [2.72, -0.155, 16.035], [9.339, 9.376, 18.44], [6.551, 6.922, 14.265], [10.547, 2.441, 15.115], [10.046, 6.292, 14.546], [9.107, 9.976, 16.463], [6.019, 3.111, 11.914], [5.542, 1.226, 14.704], [6.115, 5.843, 13.566], [1.139, 4.175, 16.7], [10.473, 5.702, 13.556], [8.773, 10.58, 14.548], [5.306, 0.155, 19.756], [3.242, 0.705, 16.619], [8.526, 8.138, 14.206], [9.429, 3.192, 18.439]]}, "run_times": ["melt and quench of 2 cells with the learned potential PET-MAD, 64 runs (165 atoms): 2,186 to 5,695 s each on 4 vCPUs (AMD EPYC, Intel Xeon).", "r²SCAN relaxation, 126 runs (165 atoms): 220 to 1,682 s each on 16 vCPUs (AMD EPYC, Intel Xeon).", "HSE06 single point, 4 runs (165 atoms): 579 to 944 s each on 16 vCPUs (AMD EPYC, Intel Xeon)."]}